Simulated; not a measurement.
{"series": "Ions by the loss of F from GaFX2, in the gas", "what_changes": "the ligand X", "about": "These values are gathered from the members' own records, and the series may have further members that aren't given here. A pair of members is compared in the methods that have both. The methods disagree on it if two put it in opposite orders, each by more than any stated margin, and it's otherwise too close to tell if one is within that margin. Signs are counted likewise. A percentage is null where the mean size is within the margin. Agreement between methods doesn't show that they're right.", "quantities": [{"quantity": "the threshold at 0 K of dissociative attachment, with the electron on what is lost, in eV", "methods_and_checks": ["A threshold is the least energy that an electron has to bring for the parts at rest, with no barrier or resonance calculated, and a negative one means that the step gives out energy. Single points in PySCF, in a triple-zeta basis with diffuse functions (quadruple zeta for CCSD(T)), on ωB97X-D3(BJ) structures, with a shared spin–orbit shift and, unless the value is vertical, zero-point energy. A member may never have been made. Each ion has the lowest form that any start reached. Other isomers weren't searched for, and may lie lower. Thresholds of attachment aren't checked against measurements."], "members": [{"member": "e⁻ + GaH2F → GaH2 + F⁻ (X = H)", "ωB97M-V": 2.31, "PBE0-D3(BJ)": 2.29, "r²SCAN-D4": 2.33, "B2GP-PLYP-D3(BJ)": 2.34, "CCSD(T)": 2.4}, {"member": "e⁻ + GaMe2F → GaMe2 + F⁻ (X = Me)", "ωB97M-V": 2.48, "PBE0-D3(BJ)": 2.44, "r²SCAN-D4": 2.49, "B2GP-PLYP-D3(BJ)": 2.48, "CCSD(T)": 2.56}, {"member": "e⁻ + GaFCl2 → GaCl2 + F⁻ (X = Cl)", "ωB97M-V": 1.81, "PBE0-D3(BJ)": 1.77, "r²SCAN-D4": 1.81, "B2GP-PLYP-D3(BJ)": 1.82, "CCSD(T)": 1.94}, {"member": "e⁻ + GaFBr2 → GaBr2 + F⁻ (X = Br)", "ωB97M-V": 1.74, "PBE0-D3(BJ)": 1.71, "r²SCAN-D4": 1.76, "B2GP-PLYP-D3(BJ)": 1.75, "CCSD(T)": 1.87}, {"member": "e⁻ + GaFI2 → GaI2 + F⁻ (X = I)", "ωB97M-V": 1.69, "PBE0-D3(BJ)": 1.64, "r²SCAN-D4": 1.7, "B2GP-PLYP-D3(BJ)": 1.68, "CCSD(T)": 1.8}, {"member": "e⁻ + GaF(OH)2 → Ga(OH)2 + F⁻ (X = OH, hydroxo)", "ωB97M-V": 1.97, "PBE0-D3(BJ)": 1.95, "r²SCAN-D4": 1.94, "B2GP-PLYP-D3(BJ)": 2.0, "CCSD(T)": 2.11}], "agreement": {"margin": 0.05, "all methods": {"on_each_member's_sign": {"agree": 6, "disagree": 0}, "on_each_pair's_order": {"agree": 13, "disagree": 0, "too_close_to_tell": 2}}, "PBE0-D3(BJ) against ωB97M-V": {"on_each_member's_sign": {"agree": 6, "disagree": 0}, "on_each_pair's_order": {"agree": 14, "disagree": 0, "too_close_to_tell": 1}, "mean_difference": -0.0333, "mean_absolute_difference_as_percent_of_the_mean_size": 1.7, "mean_absolute_difference_in_changes_between_members_as_percent_of_their_mean_size": 3.8}, "r²SCAN-D4 against ωB97M-V": {"on_each_member's_sign": {"agree": 6, "disagree": 0}, "on_each_pair's_order": {"agree": 13, "disagree": 0, "too_close_to_tell": 2}, "mean_difference": 0.005, "mean_absolute_difference_as_percent_of_the_mean_size": 0.8, "mean_absolute_difference_in_changes_between_members_as_percent_of_their_mean_size": 5.3}, "B2GP-PLYP-D3(BJ) against ωB97M-V": {"on_each_member's_sign": {"agree": 6, "disagree": 0}, "on_each_pair's_order": {"agree": 14, "disagree": 0, "too_close_to_tell": 1}, "mean_difference": 0.0117, "mean_absolute_difference_as_percent_of_the_mean_size": 0.7, "mean_absolute_difference_in_changes_between_members_as_percent_of_their_mean_size": 5.0}, "CCSD(T) against ωB97M-V": {"on_each_member's_sign": {"agree": 6, "disagree": 0}, "on_each_pair's_order": {"agree": 14, "disagree": 0, "too_close_to_tell": 1}, "mean_difference": 0.113, "mean_absolute_difference_as_percent_of_the_mean_size": 5.7, "mean_absolute_difference_in_changes_between_members_as_percent_of_their_mean_size": 7.6}}}, {"quantity": "the threshold at 0 K of dissociative ionisation, in eV", "methods_and_checks": ["A threshold is the least energy that an electron has to bring for the parts at rest, with no barrier or resonance calculated, and a negative one means that the step gives out energy. Single points in PySCF, in a triple-zeta basis with diffuse functions (quadruple zeta for CCSD(T)), on ωB97X-D3(BJ) structures, with a shared spin–orbit shift and, unless the value is vertical, zero-point energy. A member may never have been made. Each ion has the lowest form that any start reached. Other isomers weren't searched for, and may lie lower. The check that follows covers only the members that are marked as within it. On 16 measured thresholds of dissociative ionisation (of halomethanes, three hydrides and three carbonyls), ωB97M-V is off by a mean of 0.25 eV (2.1%), which passes the limit of 3% that was set beforehand, as do its trends."], "members": [{"member": "e⁻ + GaH2F → GaH2⁺ + F + 2 e⁻ (X = H)", "ωB97M-V": 12.61, "PBE0-D3(BJ)": 12.56, "r²SCAN-D4": 12.78, "B2GP-PLYP-D3(BJ)": 12.65, "CCSD(T)": 12.74}, {"member": "e⁻ + GaMe2F → GaMe2⁺ + F + 2 e⁻ (X = Me)", "ωB97M-V": 11.7, "PBE0-D3(BJ)": 11.57, "r²SCAN-D4": 11.78, "B2GP-PLYP-D3(BJ)": 11.71, "CCSD(T)": 11.85}, {"member": "e⁻ + GaFCl2 → GaCl2⁺ + F + 2 e⁻ (X = Cl)", "ωB97M-V": 13.27, "PBE0-D3(BJ)": 13.17, "r²SCAN-D4": 13.37, "B2GP-PLYP-D3(BJ)": 13.28, "CCSD(T)": 13.4}, {"member": "e⁻ + GaFBr2 → GaBr2⁺ + F + 2 e⁻ (X = Br)", "ωB97M-V": 12.9, "PBE0-D3(BJ)": 12.79, "r²SCAN-D4": 12.99, "B2GP-PLYP-D3(BJ)": 12.88, "CCSD(T)": 13.01}, {"member": "e⁻ + GaFI2 → GaI2⁺ + F + 2 e⁻ (X = I)", "ωB97M-V": 12.44, "PBE0-D3(BJ)": 12.29, "r²SCAN-D4": 12.49, "B2GP-PLYP-D3(BJ)": 12.34, "CCSD(T)": 12.47}, {"member": "e⁻ + GaF(OH)2 → Ga(OH)2⁺ + F + 2 e⁻ (X = OH, hydroxo)", "ωB97M-V": 13.07, "PBE0-D3(BJ)": 12.97, "r²SCAN-D4": 13.14, "B2GP-PLYP-D3(BJ)": 13.09, "CCSD(T)": 13.22}], "agreement": {"margin": 0.05, "all methods": {"on_each_member's_sign": {"agree": 6, "disagree": 0}, "on_each_pair's_order": {"agree": 15, "disagree": 0}}, "PBE0-D3(BJ) against ωB97M-V": {"on_each_member's_sign": {"agree": 6, "disagree": 0}, "on_each_pair's_order": {"agree": 15, "disagree": 0}, "mean_difference": -0.107, "mean_absolute_difference_as_percent_of_the_mean_size": 0.8, "mean_absolute_difference_in_changes_between_members_as_percent_of_their_mean_size": 6.0}, "r²SCAN-D4 against ωB97M-V": {"on_each_member's_sign": {"agree": 6, "disagree": 0}, "on_each_pair's_order": {"agree": 15, "disagree": 0}, "mean_difference": 0.0933, "mean_absolute_difference_as_percent_of_the_mean_size": 0.7, "mean_absolute_difference_in_changes_between_members_as_percent_of_their_mean_size": 7.0}, "B2GP-PLYP-D3(BJ) against ωB97M-V": {"on_each_member's_sign": {"agree": 6, "disagree": 0}, "on_each_pair's_order": {"agree": 15, "disagree": 0}, "mean_difference": -0.00667, "mean_absolute_difference_as_percent_of_the_mean_size": 0.3, "mean_absolute_difference_in_changes_between_members_as_percent_of_their_mean_size": 8.2}, "CCSD(T) against ωB97M-V": {"on_each_member's_sign": {"agree": 6, "disagree": 0}, "on_each_pair's_order": {"agree": 15, "disagree": 0}, "mean_difference": 0.117, "mean_absolute_difference_as_percent_of_the_mean_size": 0.9, "mean_absolute_difference_in_changes_between_members_as_percent_of_their_mean_size": 7.2}}}, {"quantity": "the threshold at 0 K of dissociative attachment, with the electron on what remains, in eV", "methods_and_checks": ["A threshold is the least energy that an electron has to bring for the parts at rest, with no barrier or resonance calculated, and a negative one means that the step gives out energy. Single points in PySCF, in a triple-zeta basis with diffuse functions (quadruple zeta for CCSD(T)), on ωB97X-D3(BJ) structures, with a shared spin–orbit shift and, unless the value is vertical, zero-point energy. A member may never have been made. Each ion has the lowest form that any start reached. Other isomers weren't searched for, and may lie lower. Thresholds of attachment aren't checked against measurements."], "members": [{"member": "e⁻ + GaH2F → GaH2⁻ + F (X = H)", "ωB97M-V": 4.47, "PBE0-D3(BJ)": 4.39, "r²SCAN-D4": 4.52, "B2GP-PLYP-D3(BJ)": 4.62, "CCSD(T)": 4.55}, {"member": "e⁻ + GaMe2F → GaMe2⁻ + F (X = Me)", "ωB97M-V": 4.83, "PBE0-D3(BJ)": 4.78, "r²SCAN-D4": 4.89, "B2GP-PLYP-D3(BJ)": 4.9, "CCSD(T)": 4.85}, {"member": "e⁻ + GaFCl2 → GaCl2⁻ + F (X = Cl)", "ωB97M-V": 2.03, "PBE0-D3(BJ)": 2.02, "r²SCAN-D4": 2.16, "B2GP-PLYP-D3(BJ)": 2.14, "CCSD(T)": 2.19}, {"member": "e⁻ + GaFBr2 → GaBr2⁻ + F (X = Br)", "ωB97M-V": 1.92, "PBE0-D3(BJ)": 1.9, "r²SCAN-D4": 2.05, "B2GP-PLYP-D3(BJ)": 2.03, "CCSD(T)": 2.05}, {"member": "e⁻ + GaFI2 → GaI2⁻ + F (X = I)", "ωB97M-V": 1.81, "PBE0-D3(BJ)": 1.79, "r²SCAN-D4": 1.96, "B2GP-PLYP-D3(BJ)": 1.95, "CCSD(T)": 1.95}, {"member": "e⁻ + GaF(OH)2 → Ga(OH)2⁻ + F (X = OH, hydroxo)", "ωB97M-V": 3.21, "PBE0-D3(BJ)": 3.22, "r²SCAN-D4": 3.3, "B2GP-PLYP-D3(BJ)": 3.33, "CCSD(T)": 3.35}], "agreement": {"margin": 0.05, "all methods": {"on_each_member's_sign": {"agree": 6, "disagree": 0}, "on_each_pair's_order": {"agree": 15, "disagree": 0}}, "PBE0-D3(BJ) against ωB97M-V": {"on_each_member's_sign": {"agree": 6, "disagree": 0}, "on_each_pair's_order": {"agree": 15, "disagree": 0}, "mean_difference": -0.0283, "mean_absolute_difference_as_percent_of_the_mean_size": 1.0, "mean_absolute_difference_in_changes_between_members_as_percent_of_their_mean_size": 2.4}, "r²SCAN-D4 against ωB97M-V": {"on_each_member's_sign": {"agree": 6, "disagree": 0}, "on_each_pair's_order": {"agree": 15, "disagree": 0}, "mean_difference": 0.102, "mean_absolute_difference_as_percent_of_the_mean_size": 3.3, "mean_absolute_difference_in_changes_between_members_as_percent_of_their_mean_size": 3.1}, "B2GP-PLYP-D3(BJ) against ωB97M-V": {"on_each_member's_sign": {"agree": 6, "disagree": 0}, "on_each_pair's_order": {"agree": 15, "disagree": 0}, "mean_difference": 0.117, "mean_absolute_difference_as_percent_of_the_mean_size": 3.8, "mean_absolute_difference_in_changes_between_members_as_percent_of_their_mean_size": 2.1}, "CCSD(T) against ωB97M-V": {"on_each_member's_sign": {"agree": 6, "disagree": 0}, "on_each_pair's_order": {"agree": 15, "disagree": 0}, "mean_difference": 0.112, "mean_absolute_difference_as_percent_of_the_mean_size": 3.7, "mean_absolute_difference_in_changes_between_members_as_percent_of_their_mean_size": 3.7}}}]}